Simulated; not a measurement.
{"formula": "Bi4O3(BO3)2", "space_group": "P2_1/c", "property": "electronic permittivity and Born charges", "method": {"name": "HSE06 perturbation theory, with the ions held, on the structure from r²SCAN", "program": "dft", "known_error": "In our tests of HSE06 on 19 crystals without moments, the electronic permittivity was typically 2% from the measured one, and at worst 35% too low."}, "notes": ["The indices and the reflectance, at normal incidence, hold well below the gap and above the vibrations, and the polarisability is by Clausius and Mossotti's relation. A single permittivity is a mean over directions, and the single index and the reflectance follow from the mean electronic permittivity. The principal indices are listed lowest first, and the birefringence is their spread.", "Tensors have x along a and y in the plane of a and b, and a Born tensor is that of the atom at its site's listed position, with a row for each direction of the field. An element's sites are numbered in the structure's order.", "The structure's stability wasn't tested in HSE06.", "The values leave out spin–orbit coupling.", "The remaining notes are on the crystal's structure and ground state.", "With spin–orbit coupling a gap in r²SCAN is usually too narrow, so it needn't be nearer the real one than the gap without."], "caution": "The crystal's structure or ground state is in some doubt; see the notes after the results.", "structure": {"cell": {"a": 11.14, "b": 6.635, "c": 11.083, "beta": 90.89}, "sites": [["Bi", "4e", 0.0036, 0.0769, 0.1585], ["Bi", "4e", 0.1565, 0.5639, 0.0199], ["Bi", "4e", 0.3053, 0.0489, 0.9908], ["Bi", "4e", 0.492, 0.0167, 0.3467], ["B", "4e", 0.2518, 0.2346, 0.7661], ["B", "4e", 0.2754, 0.7423, 0.2453], ["O", "4e", -0.0003, 0.6036, 0.8946], ["O", "4e", 0.1165, 0.5996, 0.5041], ["O", "4e", 0.1595, 0.678, 0.2206], ["O", "4e", 0.1783, 0.2299, 0.8665], ["O", "4e", 0.2123, 0.1847, 0.1586], ["O", "4e", 0.3127, 0.7119, 0.8604], ["O", "4e", 0.3524, 0.7449, 0.6481], ["O", "4e", 0.3645, 0.1568, 0.7828], ["O", "4e", 0.421, 0.1547, 0.5135]], "relaxed_in": "r²SCAN", "starting_structure": "a measured one from the Crystallography Open Database"}, "values": {"electronic_permittivity": 4.77, "refractive_index": 2.18, "principal_refractive_indices": [2.16, 2.191, 2.199], "birefringence": 0.039, "reflectance_below_the_gap": 0.138, "electronic_polarisability_Å3_per_formula_unit": 27.2, "electronic_permittivity_tensor": [[4.82, 0, -0.02], [0, 4.67, 0], [-0.02, 0, 4.81]], "born_charges_e": [{"site": "Bi1", "mean": 4.44, "tensor": [[4.83, -0.17, -0.12], [-0.22, 4.08, 0.16], [-0.6, -0.13, 4.42]]}, {"site": "Bi2", "mean": 4.41, "tensor": [[4.21, 0.41, 0], [0.61, 4.6, -0.31], [0.22, -0.14, 4.42]]}, {"site": "Bi3", "mean": 4.76, "tensor": [[4.22, 0.95, -0.49], [1.01, 5.37, -0.21], [-0.17, -0.16, 4.69]]}, {"site": "Bi4", "mean": 4.46, "tensor": [[5.11, 0.08, -0.44], [0.12, 4.18, 0.18], [-0.42, 0.15, 4.1]]}, {"site": "B1", "mean": 2.26, "tensor": [[2.39, -0.73, 0.51], [-0.43, 0.99, -0.87], [0.19, -0.91, 3.39]]}, {"site": "B2", "mean": 2.23, "tensor": [[2.8, 0.73, 0.14], [0.51, 0.75, 0.59], [0.2, 0.46, 3.13]]}, {"site": "O1", "mean": -2.59, "tensor": [[-2.52, -0.52, -0.27], [-0.7, -2.92, 0.66], [-0.36, 0.69, -2.34]]}, {"site": "O2", "mean": -2.77, "tensor": [[-3.06, -0.17, -0.21], [0.07, -2.87, 0.43], [-0.18, 0.17, -2.38]]}, {"site": "O3", "mean": -2.37, "tensor": [[-3.01, -0.7, 0.12], [-0.41, -1.38, -0.29], [0.45, -0.19, -2.71]]}, {"site": "O4", "mean": -2.33, "tensor": [[-2.16, 0.26, 0.06], [0.12, -1.96, 0.24], [0.2, 0.32, -2.88]]}, {"site": "O5", "mean": -2.42, "tensor": [[-2.35, -0.25, -0.12], [-0.18, -1.72, -0.75], [-0.09, -0.92, -3.17]]}, {"site": "O6", "mean": -2.47, "tensor": [[-2.29, 0.66, 0.17], [0.58, -2.22, 0.03], [-0.01, 0.2, -2.89]]}, {"site": "O7", "mean": -2.54, "tensor": [[-2.89, -0.53, 0.22], [-0.57, -2.21, -0.28], [0.38, -0.18, -2.53]]}, {"site": "O8", "mean": -2.41, "tensor": [[-2.91, 0.25, 0.42], [0.19, -1.9, -0.13], [0.44, -0.29, -2.43]]}, {"site": "O9", "mean": -2.66, "tensor": [[-2.37, 1.59, 0], [1.31, -2.81, 0.24], [-0.24, 0.32, -2.81]]}]}, "ground_state": {"method": "r²SCAN", "program": "dft", "energy_above_hull_meV_per_atom": 0, "magnetic_order": "none"}, "notes_on_the_results": {"notes": ["The remaining notes are on the crystal's structure and ground state.", "The ground state's band edges weren't searched for again with spin–orbit coupling, so its gap with that may be too wide.", "Without spin–orbit coupling, a wide gap in r²SCAN of an oxide of Bi is typically within about 10% of the measured edge of absorption."]}, "run_times": {"this_property": ["HSE06 single point (60 atoms, 4 k-points): 46 s on 16 vCPUs (AMD EPYC).", "HSE06 DFPT permittivity and Born charges with their ground state (60 atoms, 4 k-points, further k-points of its own for the field's response): 5.3 min on 32 vCPUs (Intel Xeon).", "Together these used 3.0 vCPU-hours."]}}